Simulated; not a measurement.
{"formula": "InGa7As8", "space_group": "F-43m", "property": "orbital make-up of the electronic states", "method": {"name": "r²SCAN, with Löwdin's projections of the states", "program": "our DFT code", "known_error": "In our tests on 61 crystals, our DFT code and VASP agreed within 0.05 eV on a centre and 1 point on a share nine times in ten, but another choice of orbitals often changes a share by 10 to 60% of itself, and typically moves a centre by 0.1 eV, or by 0.3 for an early metal's d and 0.7 for a metal's p."}, "notes": ["Our DFT code projects the states on free atoms' orbitals, made orthogonal by Löwdin's method, and our own script averages over energy, so counts and shares are approximate.", "A shell's centre is the mean energy of the middle 80% of its filled states, over all its element's atoms, and its marks are the means around their 10% and 90% points. Its count includes its share of the bonds, so a formally empty shell has one too.", "Energies are from the valence-band top, and states are counted down to −17 eV. A shell may have gaps between its marks, so its centre is a mean and needn't be a level. Weight in a distant band can pull a mark far out, and the centre too.", "The shares of the highest filled and the lowest empty state are means over any states that are degenerate with them. Those within 0.3 eV can differ, since a flatter band nearby can outweigh that state.", "The rest of the states lies in shells that aren't named, such as most elements' outer s, or in no orbital, as between the atoms.", "These states are calculated without spin–orbit coupling, which would split In 5p."], "caution": "Some of these results are doubtful; see the notes after them.", "values": {"filled_shells": {"In 5s": {"electrons_per_atom": 1.0, "centre_eV": -6.0, "lower_mark_eV": -11.5, "upper_mark_eV": -2.9}, "In 5p": {"electrons_per_atom": 1.7, "centre_eV": null, "lower_mark_eV": null, "upper_mark_eV": -0.9}, "Ga 4s": {"electrons_per_atom": 1.1, "centre_eV": -6.96, "lower_mark_eV": -11.8, "upper_mark_eV": -3.7}, "Ga 4p": {"electrons_per_atom": 1.8, "centre_eV": null, "lower_mark_eV": null, "upper_mark_eV": -1.4}, "As 4s": {"electrons_per_atom": 1.4, "centre_eV": -10.97, "lower_mark_eV": -12.7, "upper_mark_eV": -6.8}, "As 4p": {"electrons_per_atom": 3.6, "centre_eV": -3.0, "lower_mark_eV": -6.4, "upper_mark_eV": -1.0}}, "shares_within_0.3_eV_of_the_valence_band_top_percent": {"As 4p": 83, "Ga 4p": 10, "In 5p": 4, "the rest": 2}, "shares_within_0.3_eV_of_the_conduction_band_bottom_percent": {"Ga 4s": 50, "As 4s": 32, "As 4p": 10, "Ga 4p": 5, "In 5s": 1, "the rest": 1}, "shares_of_the_highest_filled_state_percent": {"As 4p": 87, "Ga 4p": 7, "In 5p": 4, "the rest": 2}, "shares_of_the_lowest_empty_state_percent": {"Ga 4s": 57, "As 4s": 38, "Ga 4p": 2, "In 5s": 1, "As 4p": 1, "the rest": 1}}, "structure": {"cell": {"a": 11.448}, "sites": [["In", "4a", 0, 0, 0], ["Ga", "4b", 0.5, 0.5, 0.5], ["Ga", "24g", 0.0001, 0.25, 0.25], ["As", "16e", 0.1298, 0.1298, 0.1298], ["As", "16e", 0.625, 0.625, 0.625]], "relaxed_in": "r²SCAN", "starting_structure": "an ordered model of a disordered alloy, made by putting other elements into a structure from the Materials Project or the Crystallography Open Database and relaxing it with the learned potential PET-OMat"}, "ground_state": {"method": "r²SCAN", "program": "our DFT code", "energy_above_hull_meV_per_atom": 14, "magnetic_order": "none"}, "notes_on_the_results": {"notes": ["Part of In 5p lies far down, among the s bands, which pull its lower mark down to −11.4 eV, and can pull its centre too, which comes out at −4.19 eV, so neither is given as a value.", "Part of Ga 4p lies far down, among the s bands, which pull its lower mark down to −11.3 eV, and can pull its centre too, which comes out at −4.49 eV, so neither is given as a value.", "At the conduction-band bottom the band is so light that few k-points lie near it, so the shares within 0.3 eV of it may be off by 10 points.", "The remaining notes are on the crystal's structure and ground state.", "At its size, the gap in r²SCAN is typically 20 to 40% too narrow, by our tests, and can be under half the real one."]}, "run_times": {"this_property": ["Our DFT code, r²SCAN single point with density of states (16 atoms, 5×5×5 k-mesh, 9×9×9 k-mesh for the density of states): 24 s on 16 vCPUs (AMD EPYC)."]}}